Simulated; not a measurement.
{"material": "amorphous Sb₄₁Te₅₉", "family": "selector and phase-change alloys", "design": {"base": "Sb", "second": "Te", "second_percent": 59, "third": null, "third_percent": 0, "fourth": null, "fourth_percent": 0}, "nominal_atomic_percent": {"Sb": 41.0, "Te": 59.0}, "method": "One cell of this glass, which learned potentials quenched from the melt and DFT then relaxed. One cell's values scatter about the glass's. The melts were cooled under a load, which was chosen to bring six trial glasses near their measured densities. So fast a quench leaves more disorder than a real glass has, and the composition may really crystallise or unmix. VASP then calculated the cells in r²SCAN+rVV10 at one k-point, without spin. A cell counts as relaxed if no force is over 0.15 eV/Å. A learned potential proposes how the ions follow a strain or a field, and directions in which it slides are pinned. That can leave one cell's modulus a fifth too high. The moduli are Voigt's averages, an upper bound. Neighbours are counted within 0.4 Å of the sum of their covalent radii but not across four-membered rings, and their means are over the atoms. The mean bond length averages each kind of bond's median. The formation energy is from the elements' crystals and molecules, whose runs had their own cutoff and k-meshes, with no correction. The electrons' responses are plain r²SCAN's. The spectrum is of independent electrons on a finer mesh, with the empty bands raised by HSE06's shift. Tauc's line is fitted where α is 100,000 to 400,000 per cm. The index is at 1550 nm, from that spectrum alone. The index leaves out the defects' absorption, below the Tauc gap or under 0.25 eV in r²SCAN. A nearly gapless cell's index can be a fifth from the others'.", "check_against_measurements": {"summary": "Against measurements on chalcogenide films and glasses, this method's mean error, and its root-mean-square error in a change, were: density 3% low and 4% (32 cases, and 1 with no value); Young's modulus 14% low and 20% (32 cases); index 7% high and 11% (18 cases); dielectric constant κ 4% high and 24% (8 cases, and 2 with no value); Tauc gap 22% low and 29% (27 cases). Over amorphous materials of all sorts, they were 1% high and 2% for 50 bond lengths, and 1% high and 13% for 53 coordination numbers. Between like materials the Tauc gap did no better than predicting no change. There were too few cases to judge dielectric constant κ. No formation energy or thermal conductivity was compared.", "properties": {"density": {"bar": "met", "least_change_taken_as_resolved": "10%"}, "Young's modulus": {"bar": "missed, with an error in a change of 20%, against a bar of 13% and 44% for predicting no change", "least_change_taken_as_resolved": "22%"}, "refractive index": {"bar": "missed, with an error in a change of 11%, against a bar of 3.5% and 22% for predicting no change", "least_change_taken_as_resolved": "13%"}, "mean bond length": {"bar": "missed, with an error in a change of 2.7% among films, against a bar of 2% and 22% for predicting no change", "least_change_taken_as_resolved": "4%"}, "mean coordination number": {"bar": "missed, with an error in a change of 13% (15% among films), against a bar of 10% and 69% for predicting no change", "least_change_taken_as_resolved": "17%"}}, "failed": {"Tauc gap, between like materials": "an error in a change of 29%, against a bar of 9% and 24% for predicting no change"}}, "atoms_in_the_cell": {"Sb": 40, "Te": 58}, "density_g_per_cm3": 5.817, "youngs_modulus_gpa": 21.644, "mean_coordination": 2.571, "mean_bond_length_angstrom": 2.872, "formation_energy_ev_per_atom": 0.006, "bulk_modulus_gpa": 16.749, "shear_modulus_gpa": 8.424, "failures": [], "structure_from_the_learned_potential": {"cubic_cell_side_angstrom": 14.888, "positions_angstrom": {"Sb": [[6.49, 9.774, 12.905], [0.283, 3.913, 12.175], [6.413, 1.817, 13.884], [1.951, 3.545, 14.531], [3.823, 14.462, 8.439], [1.935, 2.377, 10.224], [9.762, 9.097, 12.565], [12.894, 3.974, 6.326], [0.094, 14.412, 9.364], [11.571, 13.011, 12.888], [0.578, 10.698, 11.334], [1.69, 1.699, 4.836], [11.989, 2.253, 9.704], [4.361, 3.94, 10.173], [7.239, 6.069, 11.159], [0.047, 7.738, 14.752], [6.492, 12.698, 5.483], [6.903, 7.201, 3.287], [4.229, 12.41, 14.188], [11.879, 11.974, 1.938], [7.973, 2.148, 9.826], [8.691, 9.747, 8.695], [10.624, 0.868, 13.395], [8.924, 14.557, 2.871], [8.011, 2.858, 5.3], [13.035, 0.583, 4.037], [1.734, 5.411, 6.912], [4.838, 11.711, 8.908], [10.727, 12.51, 6.243], [9.191, 6.522, 6.837], [5.175, 7.609, 7.31], [12.968, 6.754, 11.166], [10.937, 6.406, 0.18], [0.015, 10.49, 7.134], [12.041, 3.451, 2.561], [10.597, 8.805, 4.253], [5.036, 4.196, 4.425], [0.568, 11.163, 2.863], [0.729, 14.443, 13.699], [4.454, 6.979, 14.879]], "Te": [[5.302, 0.28, 6.122], [9.959, 0.231, 10.547], [12.706, 9.324, 2.35], [9.768, 3.953, 0.89], [3.806, 8.969, 12.669], [12.828, 0.45, 7.711], [4.811, 9.097, 2.357], [12.357, 4.752, 13.082], [7.22, 1.873, 2.769], [2.858, 1.307, 12.681], [3.424, 3.106, 6.928], [1.669, 10.038, 0.435], [7.62, 8.823, 5.822], [6.301, 10.91, 0.841], [12.622, 9.105, 12.66], [0.258, 4.102, 4.402], [0.617, 0.225, 2.288], [3.689, 6.685, 4.809], [3.168, 6.408, 9.287], [4.384, 10.966, 6.167], [6.131, 12.501, 12.118], [9.544, 11.367, 10.877], [13.47, 12.028, 9.834], [10.208, 3.72, 8.027], [11.634, 9.954, 6.954], [2.162, 13.036, 11.656], [12.809, 6.801, 6.034], [4.664, 0.017, 0.557], [1.541, 13.615, 7.006], [13.768, 1.004, 12.093], [3.39, 2.629, 2.824], [11.398, 0.334, 1.63], [6.246, 8.902, 9.918], [13.997, 2.451, 0.743], [0.899, 6.922, 12.056], [2.234, 10.0, 9.056], [7.525, 6.802, 13.868], [13.8, 12.133, 14.362], [5.954, 4.938, 1.658], [1.211, 9.25, 4.815], [8.618, 3.659, 12.071], [10.029, 0.764, 5.336], [8.233, 14.648, 14.475], [9.93, 11.567, 14.741], [12.83, 6.143, 2.284], [6.775, 5.276, 7.683], [5.795, 0.929, 11.238], [13.284, 12.808, 4.911], [2.638, 13.055, 3.095], [9.53, 11.43, 3.815], [8.951, 8.381, 1.776], [4.343, 4.618, 13.042], [1.926, 6.134, 1.26], [14.424, 4.175, 8.692], [7.75, 12.55, 8.03], [9.336, 5.18, 4.303], [14.515, 7.791, 8.093], [9.8, 7.184, 10.324]]}}, "structure_relaxed_by_dft": {"cubic_cell_side_angstrom": 15.187, "positions_angstrom": {"Sb": [[6.655, 10.05, 13.042], [0.44, 3.884, 12.182], [6.769, 1.777, 14.029], [2.254, 3.582, 14.482], [3.862, 14.615, 8.669], [2.114, 2.312, 10.39], [10.058, 9.202, 12.762], [13.205, 4.249, 6.418], [0.099, 14.694, 9.424], [11.787, 13.08, 13.173], [0.396, 11.044, 11.576], [1.507, 1.864, 4.894], [12.281, 2.41, 9.825], [4.411, 4.045, 10.247], [7.68, 6.088, 11.396], [0.115, 7.841, 15.16], [6.546, 12.628, 5.872], [7.009, 7.324, 3.315], [4.326, 12.633, 14.798], [12.15, 12.23, 1.892], [8.299, 2.145, 10.016], [8.714, 9.991, 8.949], [10.911, 0.76, 13.453], [8.782, 14.812, 3.485], [7.939, 2.999, 5.411], [12.777, 0.657, 4.161], [1.804, 5.493, 7.059], [4.784, 11.88, 9.396], [11.048, 12.687, 6.186], [9.24, 6.726, 6.941], [5.269, 7.801, 7.409], [13.458, 6.912, 11.579], [11.097, 6.444, 0.116], [15.097, 10.604, 7.163], [12.202, 3.618, 2.624], [10.929, 8.958, 4.131], [4.974, 4.248, 4.484], [0.838, 11.623, 2.909], [0.879, 14.854, 13.893], [4.651, 7.098, 15.063]], "Te": [[5.401, 15.173, 6.363], [10.347, 0.233, 10.65], [13.114, 9.656, 2.479], [10.012, 3.938, 0.869], [3.939, 9.294, 13.137], [13.198, 0.624, 7.837], [4.936, 9.164, 2.194], [12.749, 4.907, 13.486], [7.268, 1.89, 2.889], [3.13, 1.221, 12.832], [3.428, 3.139, 7.015], [1.662, 10.211, 0.535], [7.655, 8.968, 5.962], [6.487, 11.072, 0.846], [12.906, 9.276, 13.019], [0.233, 4.359, 4.5], [0.019, 0.566, 2.422], [3.802, 6.837, 4.939], [3.157, 6.513, 9.481], [4.338, 11.049, 6.627], [6.12, 12.759, 12.427], [9.805, 11.495, 11.095], [13.634, 12.457, 10.035], [10.495, 3.738, 8.117], [11.862, 10.135, 6.951], [2.149, 13.243, 11.934], [13.059, 7.082, 6.147], [4.954, 0.099, 0.452], [1.595, 13.848, 7.148], [14.248, 1.27, 12.371], [3.307, 2.657, 2.891], [11.038, 0.275, 1.892], [6.364, 8.947, 10.206], [14.26, 2.704, 0.859], [0.975, 7.272, 12.488], [2.056, 10.23, 9.363], [7.763, 6.882, 14.075], [14.097, 12.499, 14.652], [6.037, 5.026, 1.766], [1.239, 9.557, 4.874], [9.046, 3.638, 12.271], [9.912, 0.884, 5.805], [8.544, 14.859, 14.525], [10.154, 11.727, 15.081], [12.901, 6.281, 2.345], [6.893, 5.44, 7.848], [6.084, 0.981, 11.342], [13.533, 13.205, 4.933], [3.111, 13.153, 2.719], [9.796, 11.591, 3.8], [9.101, 8.482, 1.808], [4.516, 4.691, 13.11], [2.114, 6.165, 1.105], [14.741, 4.381, 8.777], [7.607, 12.713, 8.512], [9.448, 5.229, 4.481], [14.873, 7.951, 8.175], [10.163, 7.301, 10.571]]}}, "run_times": ["melt and quench on a learned NEP in LAMMPS, and an anneal on PET-MAD-S 1.6, 6 runs (98 to 102 atoms): 981 to 1,382 s each on 4 vCPUs (AMD EPYC).", "r²SCAN+rVV10 relaxation in VASP, 5 runs (98 to 102 atoms): 641 to 1,307 s each on 16 vCPUs (AMD EPYC, Intel Xeon).", "r²SCAN response to a field in VASP (98 atoms): 1,811 s on 16 vCPUs (Intel Xeon).", "r²SCAN+rVV10 force constants in VASP (98 atoms): 852 s on 16 vCPUs (AMD EPYC).", "r²SCAN+rVV10 elastic constants in VASP, 5 runs (98 to 102 atoms): 897 to 1,457 s each on 16 vCPUs (AMD EPYC, Intel Xeon).", "HSE06 levels in VASP, 3 runs (98 to 102 atoms): 225 to 272 s each on 16 vCPUs (AMD EPYC).", "r²SCAN optical spectrum in VASP, 3 runs (98 to 102 atoms): 532 to 905 s each on 16 vCPUs (AMD EPYC).", "r²SCAN response to a field in VASP, with no result, 2 runs: 90 to 145 s each on 16 vCPUs (AMD EPYC)."]}